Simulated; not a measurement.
{"formula": "TlAuUS3", "space_group": "Cmcm", "property": "electric field gradients and quadrupole couplings", "method": {"name": "r²SCAN+rVV10", "program": "our DFT code", "known_error": "These runs use our DFT code's usual PAW data, as the ground state did."}, "notes": ["The gradients are for atoms at rest. Vzz is the tensor's principal value of largest size. A coupling is the size of eQVzz/h, for the isotope's tabulated quadrupole moment Q (Stone, IAEA, INDC(NDS)-0833, 2021). A site's number counts its element's sites in the structure's order.", "Spin–orbit coupling is left out, which can move the gradients at and beside Tl, Au and U. In our tests it moved some heavy elements' by next to nothing, and Bi's in Bi₂Se₃ by over half.", "We haven't compared a gradient at Tl with measurement, so the known error doesn't cover it.", "The gradients are those of the magnetic state, whose order, uneven filling of the orbitals or slight distortion can give a site a gradient or an asymmetry that the structure's symmetry forbids. Where it makes a site's atoms differ, the largest is given. An NQR line leaves out the hyperfine field of that order, which would split it.", "The remaining notes are on the crystal's structure and ground state.", "A partly filled 5f shell has several states in r²SCAN, and a calculation can end in one that is up to 0.1 eV per atom above the lowest, with another gap and another ranking of the magnetic orders.", "The ground state's moments on uranium are the spins alone, without the orbital moments that spin–orbit coupling brings. The real moments on uranium, and their order, may be quite different, or they may vanish.", "r²SCAN puts the filled 5f levels of uranium too high and the empty ones too low, so the real gap may be much wider than r²SCAN's.", "With spin–orbit coupling a gap in r²SCAN+rVV10 is usually too narrow, so it needn't be nearer the real one than the gap without.", "r²SCAN+rVV10 can choose the wrong magnetic order, or give one to a crystal that really has none."], "caution": "The crystal's structure or ground state is in some doubt; see the notes after the results.", "structure": {"cell": {"a": 4.127, "b": 13.951, "c": 10.338}, "sites": [["Tl", "4c", 0, 0.2747, 0.25], ["Au", "4c", 0, 0.5978, 0.25], ["U", "4a", 0, 0, 0], ["S", "4c", 0, 0.9452, 0.25], ["S", "8f", 0, 0.372, 0.5268]], "relaxed_in": "r²SCAN+rVV10", "starting_structure": "a calculated one from the Alexandria database"}, "values": {"sites": {"Tl": {"Vzz_1e21_V_per_m2": 11.4, "asymmetry": 0.66}, "Au": {"Vzz_1e21_V_per_m2": -37.2, "asymmetry": 0.25, "Vzz_axis": "along c (towards a neighbouring S)", "isotope": "197Au", "quadrupole_coupling_size_MHz": 492, "highest_NQR_line_MHz": 249}, "U": {"Vzz_1e21_V_per_m2": null}, "S1": {"Vzz_1e21_V_per_m2": -4.24, "asymmetry": 0.46, "isotope": "33S", "quadrupole_coupling_size_MHz": 7.11, "highest_NQR_line_MHz": 3.68}, "S2": {"Vzz_1e21_V_per_m2": 10.7, "asymmetry": 0.04, "isotope": "33S", "quadrupole_coupling_size_MHz": 17.9, "highest_NQR_line_MHz": 8.95}}}, "ground_state": {"method": "r²SCAN+rVV10", "program": "our DFT code", "energy_above_hull_meV_per_atom": 19, "magnetic_order": "antiferromagnetic", "kind_of_order_is_decided_in_this_method": false}, "repeats": [{"of": "a calculation of field gradients", "report": ["Where the record gives no value, any figure that this repeat has for it isn't a value either.", "Electric field gradients at Au, by VASP in r²SCAN+rVV10, for the crystal at rest. Vzz is the tensor's principal value of largest size, in 10²¹ V/m², and η its asymmetry. C_Q is the size of eQVzz/h, for ¹⁹⁷Au, which has spin 3/2 and Q = +547 mb. Every atom is held where it was in our DFT code's calculation of the field gradients.", "Au: Vzz = −47.5 along c (towards a neighbouring S) and η = 0.21, so ¹⁹⁷Au has C_Q = 628 MHz and its NQR line at 316 MHz.", "Vzz at other sites: Tl +10.4, U +22.2, S1 −4.31, S2 +10.4. Vzz at U is unsure, since the f shell may be partly filled, and this calculation can't be relied on for which of its orbitals are filled.", "Spin–orbit coupling is left out, which can move the gradients at and beside Tl, Au and U.", "The number of sites follows from the structure, which the repeat holds, so it isn't checked.", "In our repeats of about 150 crystals, VASP's gradients of over 10²¹ V/m² at Os to Hg differed in size from those of our DFT code by a median 19%, and were the larger four times in five."]}], "notes_on_the_results": {"notes": ["In 10²¹ V/m², Vzz comes out as +12.8 (asymmetry 0.12) at U. That isn't given as a value, since the f shell may be partly filled, and this calculation can't be relied on for which of its orbitals are filled.", "By Löwdin's projections in our DFT code, Au's d orbitals hold 9.61 electrons, and dxy + dx²−y² − (dxz + dyz)/2 − dz² is +0.19, with z along the axis of Vzz. These counts move charge from anions to cations, so they compare only between sites with like neighbours, and to about 0.03 electron. A positive imbalance makes Vzz more positive, but uneven p orbitals, which aren't counted, often outweigh it.", "The gradient at Au is less sure than the known error says. Those of linear gold(I) were 11 to 38% too small, and those of square-planar gold(III) up to 1.9 mm/s off, most of all where the measured one is near zero.", "The remaining notes are on the crystal's structure and ground state.", "In its magnetic order, a distortion strains the crystal by up to 0.4% and shifts atoms by up to 0.04 Å, which is averaged out in the structure that is given."]}, "run_times": {"this_property": ["Our DFT code, r²SCAN+rVV10 single point with electric field gradients (24 atoms, 144 k-points, spin-polarised): 3.3 min on 16 vCPUs (Intel Xeon).", "Our DFT code, r²SCAN+rVV10 single point (24 atoms, 144 k-points, spin-polarised): 11 min on 16 vCPUs (Intel Xeon).", "Together these used 3.7 vCPU-hours."]}}